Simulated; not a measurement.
{"formula": "Ag2InGeS4", "space_group": "I-4", "property": "orbital make-up of the electronic states", "method": {"name": "r²SCAN, with Löwdin's projections of the states", "program": "our DFT code", "known_error": "In our tests on 61 crystals, our DFT code and VASP agreed within 0.05 eV on a centre and 1 point on a share nine times in ten, but another choice of orbitals often changes a share by 10 to 60% of itself, and typically moves a centre by 0.1 eV, or by 0.3 for an early metal's d and 0.7 for a metal's p."}, "notes": ["Our DFT code projects the states on free atoms' orbitals, made orthogonal by Löwdin's method, and our own script averages over energy, so counts and shares are approximate.", "A shell's centre is the mean energy of the middle 80% of its filled states, over all its element's atoms, and its marks are the means around their 10% and 90% points. Its count includes its share of the bonds, so a formally empty shell has one too.", "Energies are from the Fermi level, and states are counted down to −12 eV, or −17 for In 5s, In 5p, Ge 4s, Ge 4p and S 3p. A shell may have gaps between its marks, so its centre is a mean and needn't be a level. Weight in a distant band can pull a mark far out, and the centre too.", "Densities of states are of both spins, and are converged to about 5%, except beside narrow peaks and in dips. Those at the Fermi level are averaged over about 0.1 eV, so beside a steep edge they take in its tail.", "The rest of the states lies in shells that aren't named, such as most elements' outer s, or in no orbital, as between the atoms. Most metals' empty p shells aren't projected on, so their neighbours' counts and shares take in part of that weight.", "These states are calculated without spin–orbit coupling, which would split In 5p."], "structure": {"cell": {"a": 5.846, "c": 11.248}, "sites": [["Ag", "2a", 0, 0, 0], ["Ag", "2c", 0, 0.5, 0.25], ["In", "2b", 0, 0, 0.5], ["Ge", "2d", 0, 0.5, 0.75], ["S", "8g", 0.2339, 0.2564, 0.6289]], "relaxed_in": "r²SCAN", "starting_structure": "a calculated one from the Alexandria database"}, "values": {"filled_shells": {"Ag 4d": {"electrons_per_atom": 9.8, "centre_eV": -4.27, "lower_mark_eV": -5.5, "upper_mark_eV": -2.5}, "In 5s": {"electrons_per_atom": 1.0, "centre_eV": -7.86, "lower_mark_eV": -14.7, "upper_mark_eV": -3.9}, "In 5p": {"electrons_per_atom": 1.5, "centre_eV": null, "lower_mark_eV": null, "upper_mark_eV": -2.6}, "Ge 4s": {"electrons_per_atom": 1.6, "centre_eV": -8.86, "lower_mark_eV": -14.9, "upper_mark_eV": -0.6}, "Ge 4p": {"electrons_per_atom": 1.9, "centre_eV": null, "lower_mark_eV": null, "upper_mark_eV": -3.2}, "S 3p": {"electrons_per_atom": 4.7, "centre_eV": -4.33, "lower_mark_eV": -6.8, "upper_mark_eV": -1.9}}, "states_at_the_fermi_level_per_eV_per_atom": 0.42, "mean_states_per_eV_per_atom_in_ranges_from_the_fermi_level": {"−1.5 to 0 eV": 0.085, "−0.3 to 0 eV": 0.36, "0 to 0.3 eV": 0.41, "0 to 1.5 eV": 0.22}, "shares_at_the_fermi_level_percent": {"S 3p": 53, "Ge 4s": 25, "Ag 4d": 4, "In 5p": 4, "In 5s": 3, "Ge 4p": 1, "the rest": 11}, "states_at_the_fermi_level_per_eV_per_atom_of_its_element": {"Ag 4d": 0.068, "In 5s": 0.09, "In 5p": 0.13, "Ge 4s": 0.82, "Ge 4p": 0.031, "S 3p": 0.44}}, "ground_state": {"method": "r²SCAN", "program": "our DFT code", "energy_above_hull_meV_per_atom": 108, "magnetic_order": "none"}, "notes_on_the_results": {"notes": ["Part of In 5p lies far down, among the s bands, which pull its lower mark down to −14.4 eV, and can pull its centre too, which comes out at −7.18 eV, so neither is given as a value.", "Part of Ge 4p lies far down, among the s bands, which pull its lower mark down to −14.1 eV, and can pull its centre too, which comes out at −6.67 eV, so neither is given as a value.", "Within 1.5 eV of the Fermi level the density of states, per eV and atom and averaged over about 0.1 eV, is highest (0.74) at +1.45 eV. Unaveraged, it is under 0.002, as in a gap or a very light band, from about +0.33 to +0.83 eV."]}, "run_times": {"this_property": ["Our DFT code, r²SCAN single point with density of states (8 atoms, 7×7×7 k-mesh, 13×13×13 k-mesh for the density of states): 30 s on 16 vCPUs (AMD EPYC)."]}}